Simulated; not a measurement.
{"formula": "Hf2Co3Zn", "space_group": "R-3m", "property": "Bader charges", "method": {"name": "r²SCAN, with Bader's analysis of the density", "program": "our DFT code", "known_error": "In our tests on over 100 crystals, our DFT code's and VASP's mean charges of an element differed by 0.01 e in the median, and by about 0.3 e at most, in perchlorates, where our DFT code's match a calculation with all the electrons."}, "notes": ["A Bader charge is not an oxidation state: in a salt it's usually smaller, and in an alloy it also counts how the atoms share the space.", "Our own script averages the atoms' charges, and gives any maximum of the density on a bond between two like atoms of a non-metal or metalloid to those atoms.", "Electrons between the atoms, as in an electride, count as an atom's unless the density has a maximum there.", "The values leave out spin–orbit coupling.", "The remaining notes are on the crystal's structure and ground state.", "r²SCAN puts the magnetic metals Cr, Fe and Co too low in energy beside many of their compounds, so one that has been made can seem unstable, most of all where that element is among its competing phases.", "r²SCAN can give a metal moments that are too large, or that the real one lacks, and can choose the wrong order."], "caution": "The crystal's structure or ground state is in some doubt; see the notes after the results.", "values": {"mean_charges_e": {"Hf": 1.34, "Co": -0.71, "Zn": -0.55}, "mean_basin_volumes_Å3": {"Hf": 14.4, "Co": 14.3, "Zn": 14.2}}, "structure": {"cell": {"a": 4.881, "c": 12.491}, "sites": [["Hf", "6c", 0, 0, 0.3824], ["Co", "9d", 0.5, 0, 0.5], ["Zn", "3a", 0, 0, 0]], "relaxed_in": "r²SCAN", "starting_structure": "a calculated one from the Alexandria database"}, "ground_state": {"method": "r²SCAN", "program": "our DFT code", "energy_above_hull_meV_per_atom": 63, "magnetic_order": "ferromagnetic", "kind_of_order_is_decided_in_this_method": false}, "notes_on_the_results": {"notes": ["The remaining notes are on the crystal's structure and ground state.", "The magnetic order is undecided, since the lowest states are too close to rank with confidence."]}, "run_times": {"this_property": ["Our DFT code, r²SCAN single point with Bader charges (6 atoms, 1,024 k-points, spin-polarised): 3.1 min on 4 vCPUs (Intel Xeon)."]}}